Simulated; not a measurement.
{"series": "on α-cristobalite SiO₂(101) with 4.9 single silanols per nm²: first GaL₃ binds at O–H and loses L as HL; and in this step H₂O replaces the grafted group's L with OH, releasing HL", "what_changes": "the ligand L", "about": "These values are gathered from the members' own records, and the series may have further members that aren't given here. A pair of members is compared in the methods that have both. The methods disagree on it if two put it in opposite orders, each by more than any stated margin, and it's otherwise too close to tell if one is within that margin. Signs are counted likewise. A percentage is null where the mean size is within the margin. Agreement between methods doesn't show that they're right.", "quantities": [{"quantity": "the barrier from the lowest earlier minimum on the surface to the saddle, in eV", "methods_and_checks": [{"for": ["Cl"], "about": "Plane-wave PAW DFT on slabs in VASP 6.6.1, with no zero-point terms. A learned potential proposed the structures, r²SCAN+rVV10 converged them, and any other method is a single point on those. This sort of step missed our check against measurements. Against 4 measured apparent activation energies, of silanes with silica's OH and of water with Al–CH₃, with zero-point terms added, r²SCAN+rVV10 was off by 0.27 eV on average (31% of their mean size), and too low in 2. On the same structures the error was 0.26 eV (30%) in HSE06-D3(BJ), 0.28 eV (33%) in rev-vdW-DF2, 0.48 eV (56%) in RPBE. Of 5 differences over 0.3 eV between those cases, r²SCAN+rVV10 had the right sign in 3, and was off by 0.45 eV (55%) on average. One reference was measured in supercritical CO₂, and one is our slope through two measured rates. No barrier of a metal precursor, or on a nitride, was checked. As a rough test of energies, one molecule's ligand exchanges in r²SCAN+rVV10 released this share of a whole cycle's measured heat, which includes the film's condensation: 72% for Al₂O₃. These checks, and any counts of repeated searches, are from calculations in our DFT code, another code. On our DFT code's structures for 81 cases, VASP's barriers and energies differed from that code's by a mean 0.016 eV in r²SCAN+rVV10 (1.4% of their mean size), by 0.009 eV or less in HSE06-D3(BJ) and RPBE (under 1%), and by 0.031 eV in rev-vdW-DF2 (3%). In the 38 quickest of 64 cases that were repeated whole, r²SCAN+rVV10's values differed by a median 0.013 eV (1%). But three of those searches ended with another path or site, and had values up to fourfold, or 1.5 eV, apart. RPBE has no dispersion term, so can put a state that dispersion binds, as it does a large adsorbed molecule, far too high. The methods' agreement is therefore also counted without it."}, {"for": ["NMe₂"], "about": "Plane-wave PAW DFT on slabs in VASP 6.6.1, with no zero-point terms. A learned potential proposed the structures, r²SCAN+rVV10 converged them, and any other method is a single point on those. This sort of step missed our check against measurements. Against 4 measured apparent activation energies, of silanes with silica's OH and of water with Al–CH₃, with zero-point terms added, r²SCAN+rVV10 was off by 0.27 eV on average (31% of their mean size), and too low in 2. On the same structures the error was 0.26 eV (30%) in HSE06-D3(BJ), 0.28 eV (33%) in rev-vdW-DF2, 0.48 eV (56%) in RPBE. Of 5 differences over 0.3 eV between those cases, r²SCAN+rVV10 had the right sign in 3, and was off by 0.45 eV (55%) on average. One reference was measured in supercritical CO₂, and one is our slope through two measured rates. No barrier of a metal precursor, or on a nitride, was checked. As a rough test of energies, one molecule's ligand exchanges in r²SCAN+rVV10 released this share of a whole cycle's measured heat, which includes the film's condensation: 72% for Al₂O₃. These checks, and any counts of repeated searches, are from calculations in our DFT code, another code. On our DFT code's structures for 81 cases, VASP's barriers and energies differed from that code's by a mean 0.016 eV in r²SCAN+rVV10 (1.4% of their mean size), by 0.009 eV or less in HSE06-D3(BJ) and RPBE (under 1%), and by 0.031 eV in rev-vdW-DF2 (3%). In the 38 quickest of 64 cases that were repeated whole, r²SCAN+rVV10's values differed by a median 0.013 eV (1%). But three of those searches ended with another path or site, and had values up to fourfold, or 1.5 eV, apart. RPBE has no dispersion term, so can put a state that dispersion binds, as it does a large adsorbed molecule, far too high. The methods' agreement is therefore also counted without it. A value “on a cluster” is a hybrid's on the slab, corrected to the named method on a cluster that is cut from it, and so isn't independent of that hybrid's."}], "members": [{"member": "Cl", "note": "Its own record lists a doubt.", "r²SCAN+rVV10": 1.34, "HSE06-D3(BJ)": 1.42, "rev-vdW-DF2": 1.33, "RPBE": 1.35}, {"member": "NMe₂", "note": "Its own record lists a doubt.", "r²SCAN+rVV10": 0.26, "HSE06-D3(BJ)": 0.26, "rev-vdW-DF2": 0.27, "RPBE": 0.16, "ωB97M-V on a cluster": 0.3}], "agreement": {"margin": 0.03, "all methods but RPBE and ωB97M-V on a cluster": {"on_each_member's_sign": {"agree": 2, "disagree": 0}, "on_each_pair's_order": {"agree": 1, "disagree": 0}}, "all methods": {"on_each_member's_sign": {"agree": 2, "disagree": 0}, "on_each_pair's_order": {"agree": 1, "disagree": 0}}, "HSE06-D3(BJ) against r²SCAN+rVV10": {"on_each_member's_sign": {"agree": 2, "disagree": 0}, "on_each_pair's_order": {"agree": 1, "disagree": 0}, "mean_difference": 0.04, "mean_absolute_difference_as_percent_of_the_mean_size": 5.0, "mean_absolute_difference_in_changes_between_members_as_percent_of_their_mean_size": 7.4}, "rev-vdW-DF2 against r²SCAN+rVV10": {"on_each_member's_sign": {"agree": 2, "disagree": 0}, "on_each_pair's_order": {"agree": 1, "disagree": 0}, "mean_difference": 0.0, "mean_absolute_difference_as_percent_of_the_mean_size": 1.3, "mean_absolute_difference_in_changes_between_members_as_percent_of_their_mean_size": 1.9}, "RPBE against r²SCAN+rVV10": {"on_each_member's_sign": {"agree": 2, "disagree": 0}, "on_each_pair's_order": {"agree": 1, "disagree": 0}, "mean_difference": -0.045, "mean_absolute_difference_as_percent_of_the_mean_size": 6.9, "mean_absolute_difference_in_changes_between_members_as_percent_of_their_mean_size": 10.2}}}, {"quantity": "the largest rise on the whole way from the reactants to the products, any desorption included, in eV", "methods_and_checks": [{"for": ["Cl"], "about": "Plane-wave PAW DFT on slabs in VASP 6.6.1, with no zero-point terms. A learned potential proposed the structures, r²SCAN+rVV10 converged them, and any other method is a single point on those. This sort of step missed our check against measurements. Against 4 measured apparent activation energies, of silanes with silica's OH and of water with Al–CH₃, with zero-point terms added, r²SCAN+rVV10 was off by 0.27 eV on average (31% of their mean size), and too low in 2. On the same structures the error was 0.26 eV (30%) in HSE06-D3(BJ), 0.28 eV (33%) in rev-vdW-DF2, 0.48 eV (56%) in RPBE. Of 5 differences over 0.3 eV between those cases, r²SCAN+rVV10 had the right sign in 3, and was off by 0.45 eV (55%) on average. One reference was measured in supercritical CO₂, and one is our slope through two measured rates. No barrier of a metal precursor, or on a nitride, was checked. As a rough test of energies, one molecule's ligand exchanges in r²SCAN+rVV10 released this share of a whole cycle's measured heat, which includes the film's condensation: 72% for Al₂O₃. These checks, and any counts of repeated searches, are from calculations in our DFT code, another code. On our DFT code's structures for 81 cases, VASP's barriers and energies differed from that code's by a mean 0.016 eV in r²SCAN+rVV10 (1.4% of their mean size), by 0.009 eV or less in HSE06-D3(BJ) and RPBE (under 1%), and by 0.031 eV in rev-vdW-DF2 (3%). In the 38 quickest of 64 cases that were repeated whole, r²SCAN+rVV10's values differed by a median 0.013 eV (1%). But three of those searches ended with another path or site, and had values up to fourfold, or 1.5 eV, apart. RPBE has no dispersion term, so can put a state that dispersion binds, as it does a large adsorbed molecule, far too high. The methods' agreement is therefore also counted without it."}, {"for": ["NMe₂"], "about": "Plane-wave PAW DFT on slabs in VASP 6.6.1, with no zero-point terms. A learned potential proposed the structures, r²SCAN+rVV10 converged them, and any other method is a single point on those. This sort of step missed our check against measurements. Against 4 measured apparent activation energies, of silanes with silica's OH and of water with Al–CH₃, with zero-point terms added, r²SCAN+rVV10 was off by 0.27 eV on average (31% of their mean size), and too low in 2. On the same structures the error was 0.26 eV (30%) in HSE06-D3(BJ), 0.28 eV (33%) in rev-vdW-DF2, 0.48 eV (56%) in RPBE. Of 5 differences over 0.3 eV between those cases, r²SCAN+rVV10 had the right sign in 3, and was off by 0.45 eV (55%) on average. One reference was measured in supercritical CO₂, and one is our slope through two measured rates. No barrier of a metal precursor, or on a nitride, was checked. As a rough test of energies, one molecule's ligand exchanges in r²SCAN+rVV10 released this share of a whole cycle's measured heat, which includes the film's condensation: 72% for Al₂O₃. These checks, and any counts of repeated searches, are from calculations in our DFT code, another code. On our DFT code's structures for 81 cases, VASP's barriers and energies differed from that code's by a mean 0.016 eV in r²SCAN+rVV10 (1.4% of their mean size), by 0.009 eV or less in HSE06-D3(BJ) and RPBE (under 1%), and by 0.031 eV in rev-vdW-DF2 (3%). In the 38 quickest of 64 cases that were repeated whole, r²SCAN+rVV10's values differed by a median 0.013 eV (1%). But three of those searches ended with another path or site, and had values up to fourfold, or 1.5 eV, apart. RPBE has no dispersion term, so can put a state that dispersion binds, as it does a large adsorbed molecule, far too high. The methods' agreement is therefore also counted without it. A value “on a cluster” is a hybrid's on the slab, corrected to the named method on a cluster that is cut from it, and so isn't independent of that hybrid's."}], "members": [{"member": "Cl", "note": "Its own record lists a doubt.", "r²SCAN+rVV10": 1.44, "HSE06-D3(BJ)": 1.43, "rev-vdW-DF2": 1.33, "RPBE": 1.35}, {"member": "NMe₂", "note": "Its own record lists a doubt.", "r²SCAN+rVV10": 1.26, "HSE06-D3(BJ)": 1.24, "rev-vdW-DF2": 1.16, "RPBE": 0.62, "ωB97M-V on a cluster": 1.24}], "agreement": {"margin": 0.03, "all methods but RPBE and ωB97M-V on a cluster": {"on_each_member's_sign": {"agree": 2, "disagree": 0}, "on_each_pair's_order": {"agree": 1, "disagree": 0}}, "all methods": {"on_each_member's_sign": {"agree": 2, "disagree": 0}, "on_each_pair's_order": {"agree": 1, "disagree": 0}}, "HSE06-D3(BJ) against r²SCAN+rVV10": {"on_each_member's_sign": {"agree": 2, "disagree": 0}, "on_each_pair's_order": {"agree": 1, "disagree": 0}, "mean_difference": -0.015, "mean_absolute_difference_as_percent_of_the_mean_size": 1.1, "mean_absolute_difference_in_changes_between_members_as_percent_of_their_mean_size": 5.6}, "rev-vdW-DF2 against r²SCAN+rVV10": {"on_each_member's_sign": {"agree": 2, "disagree": 0}, "on_each_pair's_order": {"agree": 1, "disagree": 0}, "mean_difference": -0.105, "mean_absolute_difference_as_percent_of_the_mean_size": 7.8, "mean_absolute_difference_in_changes_between_members_as_percent_of_their_mean_size": 5.6}, "RPBE against r²SCAN+rVV10": {"on_each_member's_sign": {"agree": 2, "disagree": 0}, "on_each_pair's_order": {"agree": 1, "disagree": 0}, "mean_difference": -0.365, "mean_absolute_difference_as_percent_of_the_mean_size": 27.0, "mean_absolute_difference_in_changes_between_members_as_percent_of_their_mean_size": 305.6}}}, {"quantity": "the saddle's energy from the gas, in eV", "methods_and_checks": [{"for": ["Cl"], "about": "Plane-wave PAW DFT on slabs in VASP 6.6.1, with no zero-point terms. A learned potential proposed the structures, r²SCAN+rVV10 converged them, and any other method is a single point on those. This sort of step missed our check against measurements. Against 4 measured apparent activation energies, of silanes with silica's OH and of water with Al–CH₃, with zero-point terms added, r²SCAN+rVV10 was off by 0.27 eV on average (31% of their mean size), and too low in 2. On the same structures the error was 0.26 eV (30%) in HSE06-D3(BJ), 0.28 eV (33%) in rev-vdW-DF2, 0.48 eV (56%) in RPBE. Of 5 differences over 0.3 eV between those cases, r²SCAN+rVV10 had the right sign in 3, and was off by 0.45 eV (55%) on average. One reference was measured in supercritical CO₂, and one is our slope through two measured rates. No barrier of a metal precursor, or on a nitride, was checked. As a rough test of energies, one molecule's ligand exchanges in r²SCAN+rVV10 released this share of a whole cycle's measured heat, which includes the film's condensation: 72% for Al₂O₃. These checks, and any counts of repeated searches, are from calculations in our DFT code, another code. On our DFT code's structures for 81 cases, VASP's barriers and energies differed from that code's by a mean 0.016 eV in r²SCAN+rVV10 (1.4% of their mean size), by 0.009 eV or less in HSE06-D3(BJ) and RPBE (under 1%), and by 0.031 eV in rev-vdW-DF2 (3%). In the 38 quickest of 64 cases that were repeated whole, r²SCAN+rVV10's values differed by a median 0.013 eV (1%). But three of those searches ended with another path or site, and had values up to fourfold, or 1.5 eV, apart. RPBE has no dispersion term, so can put a state that dispersion binds, as it does a large adsorbed molecule, far too high. The methods' agreement is therefore also counted without it."}, {"for": ["NMe₂"], "about": "Plane-wave PAW DFT on slabs in VASP 6.6.1, with no zero-point terms. A learned potential proposed the structures, r²SCAN+rVV10 converged them, and any other method is a single point on those. This sort of step missed our check against measurements. Against 4 measured apparent activation energies, of silanes with silica's OH and of water with Al–CH₃, with zero-point terms added, r²SCAN+rVV10 was off by 0.27 eV on average (31% of their mean size), and too low in 2. On the same structures the error was 0.26 eV (30%) in HSE06-D3(BJ), 0.28 eV (33%) in rev-vdW-DF2, 0.48 eV (56%) in RPBE. Of 5 differences over 0.3 eV between those cases, r²SCAN+rVV10 had the right sign in 3, and was off by 0.45 eV (55%) on average. One reference was measured in supercritical CO₂, and one is our slope through two measured rates. No barrier of a metal precursor, or on a nitride, was checked. As a rough test of energies, one molecule's ligand exchanges in r²SCAN+rVV10 released this share of a whole cycle's measured heat, which includes the film's condensation: 72% for Al₂O₃. These checks, and any counts of repeated searches, are from calculations in our DFT code, another code. On our DFT code's structures for 81 cases, VASP's barriers and energies differed from that code's by a mean 0.016 eV in r²SCAN+rVV10 (1.4% of their mean size), by 0.009 eV or less in HSE06-D3(BJ) and RPBE (under 1%), and by 0.031 eV in rev-vdW-DF2 (3%). In the 38 quickest of 64 cases that were repeated whole, r²SCAN+rVV10's values differed by a median 0.013 eV (1%). But three of those searches ended with another path or site, and had values up to fourfold, or 1.5 eV, apart. RPBE has no dispersion term, so can put a state that dispersion binds, as it does a large adsorbed molecule, far too high. The methods' agreement is therefore also counted without it. A value “on a cluster” is a hybrid's on the slab, corrected to the named method on a cluster that is cut from it, and so isn't independent of that hybrid's."}], "members": [{"member": "Cl", "note": "Its own record lists a doubt.", "r²SCAN+rVV10": 0.37, "HSE06-D3(BJ)": 0.5, "rev-vdW-DF2": 0.43, "RPBE": 0.86}, {"member": "NMe₂", "note": "Its own record lists a doubt.", "r²SCAN+rVV10": -0.7, "HSE06-D3(BJ)": -0.63, "rev-vdW-DF2": -0.62, "RPBE": -0.26, "ωB97M-V on a cluster": -0.56}], "agreement": {"margin": 0.03, "all methods but RPBE and ωB97M-V on a cluster": {"on_each_member's_sign": {"agree": 2, "disagree": 0}, "on_each_pair's_order": {"agree": 1, "disagree": 0}}, "all methods": {"on_each_member's_sign": {"agree": 2, "disagree": 0}, "on_each_pair's_order": {"agree": 1, "disagree": 0}}, "HSE06-D3(BJ) against r²SCAN+rVV10": {"on_each_member's_sign": {"agree": 2, "disagree": 0}, "on_each_pair's_order": {"agree": 1, "disagree": 0}, "mean_difference": 0.1, "mean_absolute_difference_as_percent_of_the_mean_size": 18.7, "mean_absolute_difference_in_changes_between_members_as_percent_of_their_mean_size": 5.6}, "rev-vdW-DF2 against r²SCAN+rVV10": {"on_each_member's_sign": {"agree": 2, "disagree": 0}, "on_each_pair's_order": {"agree": 1, "disagree": 0}, "mean_difference": 0.07, "mean_absolute_difference_as_percent_of_the_mean_size": 13.1, "mean_absolute_difference_in_changes_between_members_as_percent_of_their_mean_size": 1.9}, "RPBE against r²SCAN+rVV10": {"on_each_member's_sign": {"agree": 2, "disagree": 0}, "on_each_pair's_order": {"agree": 1, "disagree": 0}, "mean_difference": 0.465, "mean_absolute_difference_as_percent_of_the_mean_size": 86.9, "mean_absolute_difference_in_changes_between_members_as_percent_of_their_mean_size": 4.7}}}, {"quantity": "the adsorption energy, in eV", "methods_and_checks": [{"for": ["Cl"], "about": "Plane-wave PAW DFT on slabs in VASP 6.6.1, with no zero-point terms. A learned potential proposed the structures, r²SCAN+rVV10 converged them, and any other method is a single point on those. This sort of step missed our check against measurements. Against 4 measured apparent activation energies, of silanes with silica's OH and of water with Al–CH₃, with zero-point terms added, r²SCAN+rVV10 was off by 0.27 eV on average (31% of their mean size), and too low in 2. On the same structures the error was 0.26 eV (30%) in HSE06-D3(BJ), 0.28 eV (33%) in rev-vdW-DF2, 0.48 eV (56%) in RPBE. Of 5 differences over 0.3 eV between those cases, r²SCAN+rVV10 had the right sign in 3, and was off by 0.45 eV (55%) on average. One reference was measured in supercritical CO₂, and one is our slope through two measured rates. No barrier of a metal precursor, or on a nitride, was checked. As a rough test of energies, one molecule's ligand exchanges in r²SCAN+rVV10 released this share of a whole cycle's measured heat, which includes the film's condensation: 72% for Al₂O₃. These checks, and any counts of repeated searches, are from calculations in our DFT code, another code. On our DFT code's structures for 81 cases, VASP's barriers and energies differed from that code's by a mean 0.016 eV in r²SCAN+rVV10 (1.4% of their mean size), by 0.009 eV or less in HSE06-D3(BJ) and RPBE (under 1%), and by 0.031 eV in rev-vdW-DF2 (3%). In the 38 quickest of 64 cases that were repeated whole, r²SCAN+rVV10's values differed by a median 0.013 eV (1%). But three of those searches ended with another path or site, and had values up to fourfold, or 1.5 eV, apart. RPBE has no dispersion term, so can put a state that dispersion binds, as it does a large adsorbed molecule, far too high. The methods' agreement is therefore also counted without it."}, {"for": ["NMe₂"], "about": "Plane-wave PAW DFT on slabs in VASP 6.6.1, with no zero-point terms. A learned potential proposed the structures, r²SCAN+rVV10 converged them, and any other method is a single point on those. This sort of step missed our check against measurements. Against 4 measured apparent activation energies, of silanes with silica's OH and of water with Al–CH₃, with zero-point terms added, r²SCAN+rVV10 was off by 0.27 eV on average (31% of their mean size), and too low in 2. On the same structures the error was 0.26 eV (30%) in HSE06-D3(BJ), 0.28 eV (33%) in rev-vdW-DF2, 0.48 eV (56%) in RPBE. Of 5 differences over 0.3 eV between those cases, r²SCAN+rVV10 had the right sign in 3, and was off by 0.45 eV (55%) on average. One reference was measured in supercritical CO₂, and one is our slope through two measured rates. No barrier of a metal precursor, or on a nitride, was checked. As a rough test of energies, one molecule's ligand exchanges in r²SCAN+rVV10 released this share of a whole cycle's measured heat, which includes the film's condensation: 72% for Al₂O₃. These checks, and any counts of repeated searches, are from calculations in our DFT code, another code. On our DFT code's structures for 81 cases, VASP's barriers and energies differed from that code's by a mean 0.016 eV in r²SCAN+rVV10 (1.4% of their mean size), by 0.009 eV or less in HSE06-D3(BJ) and RPBE (under 1%), and by 0.031 eV in rev-vdW-DF2 (3%). In the 38 quickest of 64 cases that were repeated whole, r²SCAN+rVV10's values differed by a median 0.013 eV (1%). But three of those searches ended with another path or site, and had values up to fourfold, or 1.5 eV, apart. RPBE has no dispersion term, so can put a state that dispersion binds, as it does a large adsorbed molecule, far too high. The methods' agreement is therefore also counted without it. A value “on a cluster” is a hybrid's on the slab, corrected to the named method on a cluster that is cut from it, and so isn't independent of that hybrid's."}], "members": [{"member": "Cl", "note": "Its own record lists a doubt.", "r²SCAN+rVV10": -0.97, "HSE06-D3(BJ)": -0.92, "rev-vdW-DF2": -0.9, "RPBE": -0.49}, {"member": "NMe₂", "note": "Its own record lists a doubt.", "r²SCAN+rVV10": -0.96, "HSE06-D3(BJ)": -0.89, "rev-vdW-DF2": -0.89, "RPBE": -0.41, "ωB97M-V on a cluster": -0.86}], "agreement": {"margin": 0.03, "all methods but RPBE and ωB97M-V on a cluster": {"on_each_member's_sign": {"agree": 2, "disagree": 0}, "on_each_pair's_order": {"agree": 0, "disagree": 0, "too_close_to_tell": 1}}, "all methods": {"on_each_member's_sign": {"agree": 2, "disagree": 0}, "on_each_pair's_order": {"agree": 0, "disagree": 0, "too_close_to_tell": 1}}, "HSE06-D3(BJ) against r²SCAN+rVV10": {"on_each_member's_sign": {"agree": 2, "disagree": 0}, "on_each_pair's_order": {"agree": 0, "disagree": 0, "too_close_to_tell": 1}, "mean_difference": 0.06, "mean_absolute_difference_as_percent_of_the_mean_size": 6.2, "mean_absolute_difference_in_changes_between_members_as_percent_of_their_mean_size": null}, "rev-vdW-DF2 against r²SCAN+rVV10": {"on_each_member's_sign": {"agree": 2, "disagree": 0}, "on_each_pair's_order": {"agree": 0, "disagree": 0, "too_close_to_tell": 1}, "mean_difference": 0.07, "mean_absolute_difference_as_percent_of_the_mean_size": 7.3, "mean_absolute_difference_in_changes_between_members_as_percent_of_their_mean_size": null}, "RPBE against r²SCAN+rVV10": {"on_each_member's_sign": {"agree": 2, "disagree": 0}, "on_each_pair's_order": {"agree": 0, "disagree": 0, "too_close_to_tell": 1}, "mean_difference": 0.515, "mean_absolute_difference_as_percent_of_the_mean_size": 53.4, "mean_absolute_difference_in_changes_between_members_as_percent_of_their_mean_size": null}}}, {"quantity": "the reaction energy, in eV", "methods_and_checks": [{"for": ["Cl"], "about": "Plane-wave PAW DFT on slabs in VASP 6.6.1, with no zero-point terms. A learned potential proposed the structures, r²SCAN+rVV10 converged them, and any other method is a single point on those. This sort of step missed our check against measurements. Against 4 measured apparent activation energies, of silanes with silica's OH and of water with Al–CH₃, with zero-point terms added, r²SCAN+rVV10 was off by 0.27 eV on average (31% of their mean size), and too low in 2. On the same structures the error was 0.26 eV (30%) in HSE06-D3(BJ), 0.28 eV (33%) in rev-vdW-DF2, 0.48 eV (56%) in RPBE. Of 5 differences over 0.3 eV between those cases, r²SCAN+rVV10 had the right sign in 3, and was off by 0.45 eV (55%) on average. One reference was measured in supercritical CO₂, and one is our slope through two measured rates. No barrier of a metal precursor, or on a nitride, was checked. As a rough test of energies, one molecule's ligand exchanges in r²SCAN+rVV10 released this share of a whole cycle's measured heat, which includes the film's condensation: 72% for Al₂O₃. These checks, and any counts of repeated searches, are from calculations in our DFT code, another code. On our DFT code's structures for 81 cases, VASP's barriers and energies differed from that code's by a mean 0.016 eV in r²SCAN+rVV10 (1.4% of their mean size), by 0.009 eV or less in HSE06-D3(BJ) and RPBE (under 1%), and by 0.031 eV in rev-vdW-DF2 (3%). In the 38 quickest of 64 cases that were repeated whole, r²SCAN+rVV10's values differed by a median 0.013 eV (1%). But three of those searches ended with another path or site, and had values up to fourfold, or 1.5 eV, apart. RPBE has no dispersion term, so can put a state that dispersion binds, as it does a large adsorbed molecule, far too high. The methods' agreement is therefore also counted without it."}, {"for": ["NMe₂"], "about": "Plane-wave PAW DFT on slabs in VASP 6.6.1, with no zero-point terms. A learned potential proposed the structures, r²SCAN+rVV10 converged them, and any other method is a single point on those. This sort of step missed our check against measurements. Against 4 measured apparent activation energies, of silanes with silica's OH and of water with Al–CH₃, with zero-point terms added, r²SCAN+rVV10 was off by 0.27 eV on average (31% of their mean size), and too low in 2. On the same structures the error was 0.26 eV (30%) in HSE06-D3(BJ), 0.28 eV (33%) in rev-vdW-DF2, 0.48 eV (56%) in RPBE. Of 5 differences over 0.3 eV between those cases, r²SCAN+rVV10 had the right sign in 3, and was off by 0.45 eV (55%) on average. One reference was measured in supercritical CO₂, and one is our slope through two measured rates. No barrier of a metal precursor, or on a nitride, was checked. As a rough test of energies, one molecule's ligand exchanges in r²SCAN+rVV10 released this share of a whole cycle's measured heat, which includes the film's condensation: 72% for Al₂O₃. These checks, and any counts of repeated searches, are from calculations in our DFT code, another code. On our DFT code's structures for 81 cases, VASP's barriers and energies differed from that code's by a mean 0.016 eV in r²SCAN+rVV10 (1.4% of their mean size), by 0.009 eV or less in HSE06-D3(BJ) and RPBE (under 1%), and by 0.031 eV in rev-vdW-DF2 (3%). In the 38 quickest of 64 cases that were repeated whole, r²SCAN+rVV10's values differed by a median 0.013 eV (1%). But three of those searches ended with another path or site, and had values up to fourfold, or 1.5 eV, apart. RPBE has no dispersion term, so can put a state that dispersion binds, as it does a large adsorbed molecule, far too high. The methods' agreement is therefore also counted without it. A value “on a cluster” is a hybrid's on the slab, corrected to the named method on a cluster that is cut from it, and so isn't independent of that hybrid's."}], "members": [{"member": "Cl", "note": "Its own record lists a doubt.", "r²SCAN+rVV10": 0.47, "HSE06-D3(BJ)": 0.52, "rev-vdW-DF2": 0.44, "RPBE": 0.4}, {"member": "NMe₂", "note": "Its own record lists a doubt.", "r²SCAN+rVV10": -0.24, "HSE06-D3(BJ)": -0.23, "rev-vdW-DF2": -0.19, "RPBE": -0.53}], "agreement": {"margin": 0.03, "all methods but RPBE": {"on_each_member's_sign": {"agree": 2, "disagree": 0}, "on_each_pair's_order": {"agree": 1, "disagree": 0}}, "all methods": {"on_each_member's_sign": {"agree": 2, "disagree": 0}, "on_each_pair's_order": {"agree": 1, "disagree": 0}}, "HSE06-D3(BJ) against r²SCAN+rVV10": {"on_each_member's_sign": {"agree": 2, "disagree": 0}, "on_each_pair's_order": {"agree": 1, "disagree": 0}, "mean_difference": 0.03, "mean_absolute_difference_as_percent_of_the_mean_size": 8.5, "mean_absolute_difference_in_changes_between_members_as_percent_of_their_mean_size": 5.6}, "rev-vdW-DF2 against r²SCAN+rVV10": {"on_each_member's_sign": {"agree": 2, "disagree": 0}, "on_each_pair's_order": {"agree": 1, "disagree": 0}, "mean_difference": 0.01, "mean_absolute_difference_as_percent_of_the_mean_size": 11.3, "mean_absolute_difference_in_changes_between_members_as_percent_of_their_mean_size": 11.3}, "RPBE against r²SCAN+rVV10": {"on_each_member's_sign": {"agree": 2, "disagree": 0}, "on_each_pair's_order": {"agree": 1, "disagree": 0}, "mean_difference": -0.18, "mean_absolute_difference_as_percent_of_the_mean_size": 50.7, "mean_absolute_difference_in_changes_between_members_as_percent_of_their_mean_size": 31.0}}}]}